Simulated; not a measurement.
{"material": "amorphous Ta₅₀Bi₃₀Ti₁₂Nb₈ oxide", "nominal_atomic_percent": {"Bi": 9.55, "Nb": 2.55, "O": 68.15, "Ta": 15.92, "Ti": 3.82}, "how_its_cells_were_made": "The learned potential PET-MAD-S 1.6 cooled 6 melts of about 100 atoms (starting temperature 4000 to 4300 K) at 89 to 95 K/ps, with its pressure corrected to DFT's, to 45% of their starting temperature, and then to 300 K in a few ps. VASP, in r²SCAN+rVV10 without spin, then relaxed each glass's atoms and volume at 0 K. Springs kept the hot anions from pairing. So fast a quench leaves more disorder than a real glass has, and the composition may really crystallise or unmix.", "cell": "Number 2 of 6. One cell's values scatter about the glass's.", "atoms_in_the_cell": {"Bi": 9, "Nb": 3, "O": 69, "Ta": 16, "Ti": 4}, "structure": {"method": "A learned potential's quench, last relaxed in r²SCAN+rVV10 by our DFT code.", "cubic_cell_side_angstrom": 11.224, "positions_angstrom": {"Bi": [[9.57, 10.3, 3.83], [0.55, 1.87, 5.69], [6.48, 2.96, 3.69], [10.28, 1.24, 1.06], [8.23, 4.18, 0.61], [11.07, 5.0, 8.08], [2.6, 0.31, 10.91], [4.18, 7.08, 6.89], [6.92, 0.2, 1.44]], "Nb": [[4.94, 10.59, 4.53], [1.56, 10.9, 2.83], [10.14, 8.08, 6.78]], "O": [[4.35, 4.79, 3.45], [6.59, 9.3, 0.09], [8.72, 6.84, 6.47], [1.73, 9.85, 1.17], [5.15, 5.33, 8.51], [8.99, 11.19, 8.78], [3.8, 0.59, 8.89], [9.66, 5.78, 3.49], [1.79, 7.54, 0.08], [5.17, 9.59, 2.6], [5.25, 4.44, 0.74], [0.35, 6.73, 6.41], [7.78, 7.96, 4.03], [6.2, 0.08, 6.35], [11.12, 3.11, 4.15], [6.49, 7.26, 1.72], [11.14, 0.1, 10.36], [6.41, 7.79, 7.67], [8.96, 6.49, 0.73], [4.15, 3.12, 9.6], [8.6, 8.7, 9.5], [7.51, 4.32, 7.19], [2.42, 2.7, 4.95], [8.57, 0.22, 0.02], [3.23, 10.84, 3.64], [8.99, 5.23, 9.17], [8.2, 3.12, 4.8], [1.29, 5.52, 4.1], [7.61, 1.75, 7.87], [1.69, 3.85, 8.38], [2.74, 6.72, 8.72], [4.9, 7.72, 10.23], [7.18, 5.14, 2.61], [10.54, 8.53, 10.99], [1.24, 8.61, 3.23], [6.01, 0.67, 3.77], [5.14, 3.07, 5.48], [3.78, 9.66, 11.08], [4.05, 6.98, 1.63], [8.39, 9.34, 6.39], [1.38, 9.4, 9.43], [10.83, 10.39, 2.06], [6.87, 3.45, 9.81], [10.72, 9.77, 7.58], [6.42, 10.23, 8.59], [2.75, 5.08, 10.69], [9.7, 8.3, 2.36], [8.69, 0.69, 2.62], [9.04, 0.83, 5.93], [0.3, 0.18, 4.28], [10.79, 8.56, 5.06], [10.21, 3.26, 6.93], [9.76, 3.57, 1.9], [10.54, 7.4, 8.61], [3.77, 11.01, 6.05], [5.63, 8.99, 5.31], [1.59, 1.16, 1.81], [3.86, 9.13, 8.21], [2.76, 7.77, 5.34], [7.29, 6.66, 9.91], [5.91, 6.25, 5.46], [0.34, 6.54, 1.83], [11.07, 5.63, 10.45], [1.1, 4.18, 1.56], [3.3, 5.0, 6.66], [6.88, 2.44, 1.23], [9.3, 2.61, 10.48], [4.17, 1.5, 0.7], [6.26, 1.09, 10.39]], "Ta": [[7.05, 7.62, 5.8], [7.96, 11.08, 7.05], [8.39, 6.87, 2.61], [5.27, 2.7, 11.05], [1.14, 7.3, 4.69], [8.03, 1.45, 9.76], [10.53, 9.85, 9.48], [6.56, 8.48, 9.53], [2.82, 8.31, 9.86], [4.66, 10.76, 7.72], [0.32, 8.44, 1.46], [5.07, 8.52, 1.1], [3.27, 4.69, 8.94], [3.66, 4.03, 5.08], [9.3, 6.9, 10.1], [11.1, 4.53, 2.97]], "Ti": [[6.96, 4.97, 8.74], [1.23, 5.62, 0.38], [8.48, 2.9, 6.53], [5.3, 5.66, 2.07]]}}, "density": {"method": "The volume that VASP's r²SCAN+rVV10 gave after the learned potential's quench.", "known_error": "It was 4% from the measured density (root mean square) in 45 oxide glasses and dense films.", "g_per_cm3": 7.46}, "thermal_conductivity": {"method": "Calculated by the harmonic theory of Allen and Feldman, in r²SCAN+rVV10 without spin, by our plane-wave PAW DFT code. That relaxed the cell's atoms again at its volume, to 0.003 eV/Å, and found its force constants by perturbation theory, at 500 eV and Γ. They were interpolated to 4×4×4 wavevectors, with the long-ranged forces of the Born charges. A mode's diffusivity sums its couplings to the others by the heat flux, and we gave that sum's delta function a Gaussian's standard deviation of 1 meV, which is four spacings of the lower half of the modes. The modes have Bose–Einstein statistics, and the structure is frozen at every temperature. Anharmonicity, the long free paths of sound waves, any electrons' heat and a film's interfaces are left out.", "known_error": "It usually reads low, and it failed its check on films. For about 55 bulk oxide glasses at room temperature, it gave a median 0.8 of the measured value, and 0.65 to 1.1 for eight in ten. About a quarter of those were measured as diffusivities, which we multiplied by our own heat capacities. For 19 oxide and nitride films the median was 0.8 too, but that range was 0.5 to 1.6, and it predicted the changes between one laboratory's films no better than assuming none. In–Zn and In–Ga–Zn oxides read 0.45 to 0.75, and no oxide of Hf or Zr could be checked. Other temperatures are nearly unchecked, and the cold values can be much lower still, as Si₃N₄'s was at 100 K.", "at_300_k_w_per_m_k": 0.645, "along_x_y_and_z_at_300_k_w_per_m_k": [0.663, 0.565, 0.706], "by_temperature_w_per_m_k": {"100 K": 0.325, "150 K": 0.447, "200 K": 0.535, "250 K": 0.599, "300 K": 0.645, "400 K": 0.704, "500 K": 0.738, "600 K": 0.758}}, "dielectric_response": {"method": "Perturbation theory in r²SCAN+rVV10 by our DFT code, on a shifted 2×2×2 mesh, with the ions' part from the harmonic modes at Γ. One soft mode can dominate that part in a cell.", "known_error": "These weren't themselves checked against measurements. In 356 oxide cells both constants were a median 2% above those of a method in VASP, whose static constant erred by about 25% against measured oxides. That one was 1.6 to 1.8 times too high for five of nine films with much La or Zr, and only 0.4 to 0.6 of the four highest measured constants, those of Nb₂O₅, SrTa₂O₆, LaLuO₃ and a bismuth borate.", "electronic_dielectric_constant": 4.8, "static_dielectric_constant": 27.6, "mean_born_charges_e": {"Bi": 4.62, "Nb": 6.06, "O": -2.55, "Ta": 6.05, "Ti": 4.89}}, "run_times": ["r²SCAN+rVV10 relaxation, perturbation theory with a field and Allen–Feldman sums in our DFT code (101 atoms): 730 s on 16 vCPUs (AMD EPYC)."]}